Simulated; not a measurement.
{"formula": "Rb6ReP4", "space_group": "P6_3mc", "property": "magnetic ground state among collinear orders", "method": {"name": "r²SCAN+rVV10", "program": "dft", "known_error": "On metals with no moment on V to Ni or in an f shell in our tests, it told rightly whether a magnet has a net moment or is an antiferromagnet in 4 of 7, gave moments to 7 of 18 that have no magnetic order, and made weak magnets' moments several times too large. Its competing phases and elements may have used any of our builds. Put on one zero, their energies agreed within 0.13 meV per atom in nine of ten, but about one magnetic run in fifty ended in another state."}, "notes": ["The moments are spins alone, and a site's is that within a sphere whose radius is about 0.4 of its atom's shortest bond.", "A label such as Rb1 counts that element's sites, in the structure's order."], "caution": "Some of these results are doubtful; see the notes after them.", "values": {"magnetic_order": "antiferromagnetic", "kind_of_order_is_decided_in_this_method": true, "net_moment_μB_per_formula_unit": 0.0, "site_moments_μB": {"Rb1": [0.01, -0.01], "Re": [0.03, -0.03]}, "list_of_orders": [{"order": "the ground state's order (spins opposed in 1/3 of the Re–Re pairs at 7.26 Å)", "energy_meV_per_magnetic_atom": -19.9}, {"order": "spins opposed in all of the Re–Re pairs at 7.26 Å", "energy_meV_per_magnetic_atom": -19.6}, {"order": "an opposed order", "energy_meV_per_magnetic_atom": -11.9}, {"order": "parallel spins", "energy_meV_per_magnetic_atom": 0}]}, "structure": {"cell": {"a": 10.417, "c": 8.138}, "sites": [["Rb", "6c", 0.1414, 0.8586, 0], ["Rb", "6c", 0.4673, 0.5327, 0.312], ["Re", "2b", "1/3", "2/3", 0.7075], ["P", "2b", "1/3", "2/3", 0.9866], ["P", "6c", 0.2147, 0.7853, 0.6175]], "relaxed_in": "r²SCAN+rVV10", "starting_structure": "a calculated one from the Alexandria database"}, "ground_state": {"method": "r²SCAN+rVV10", "program": "dft", "energy_above_hull_meV_per_atom": 0}, "notes_on_the_results": {"notes": ["By their coarse meshes of k-points, the list's energies can be several meV off.", "Spins are opposed in 1/3 of the Re–Re pairs at 7.26 Å and in none at 8.14 Å. Each spin is spread over several atoms or lies between them. The spin density's absolute value adds up to 0.54 μB per formula unit, and the moments within atomic spheres, without their signs, to 0.06. The state that counts as parallel spins has a net moment of 0.43 μB per formula unit. DFT often gives a metal weak moments that the real one lacks, so this one's may not be real.", "This is the lowest state found from ten collinear starts. The list's distances and energies, per Re, are from rougher runs with fewer k-points, on the structure relaxed from parallel spins. With the full k-points, and relaxed only where that promised a gain, this state lies 19.0 meV per Re below parallel spins. Relaxing this order promised next to no gain, so its structure is the one to which the parallel start relaxed. Most of the moment lies outside the spheres of the atoms that count as magnetic, so these energies aren't couplings between those atoms' spins. The list leaves out the starts that lost their opposed spins, or that were compared only on other k-points, and some higher states.", "The ground state's Fermi level lies about 0.3 eV above a gap of about 0.7 eV, with 4 electrons between them for every 44 atoms.", "Its bands and formation energy have no values with spin–orbit coupling, since the run with it ended with other moments than the run without, which may or may not be the coupling's doing."]}}